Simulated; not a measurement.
{"formula": "C13H14AgClN2O4S2", "space_group": "P-1", "property": "spin–orbit splittings at the band edges", "method": {"name": "r²SCAN with spin–orbit coupling", "program": "dft", "known_error": "In our tests on 11 semiconductors with no atom heavier than tellurium, r²SCAN's split-off energies were typically 5% under the measured ones (in Carrier and Wei, arXiv:cond-mat/0403409), while its gaps are usually too narrow, and its spin splittings have had only one test against measurement (Sakano et al., arXiv:1205.3005)."}, "notes": ["The bands, and so the gap, were made self-consistent with spin–orbit coupling, with no atom moved.", "The crystal has an inversion, which with time reversal keeps every level twofold, so no band's spins are split.", "Coordinates of k are in the reciprocal axes of the conventional cell.", "The remaining notes are on the crystal's structure and ground state.", "r²SCAN+rVV10 puts Cu's and Ag's filled d levels too high, so such a compound's gap is typically 0.6 to 1.1 eV too narrow, and can close."], "values": {"r²SCAN_gap_without_the_coupling_eV": 2.7, "r²SCAN_gap_with_the_coupling_eV": 2.69, "valence_top_at": "Γ", "conduction_bottom_at": "near k = (0.17, 0.42, 0.42)", "valence_spin_splitting_meV": 0, "valence_spin_splitting_coefficient_α_eV_Å": 0, "conduction_spin_splitting_meV": 0, "conduction_spin_splitting_coefficient_α_eV_Å": 0}, "structure": {"cell": {"a": 7.891, "b": 8.924, "c": 11.272, "alpha": 78.46, "beta": 85.66, "gamma": 83.55}, "sites": [["Ag", "2i", 0.1012, 0.4062, 0.1793], ["C", "2i", 0.1151, 0.6666, 0.5799], ["C", "2i", 0.1258, 0.405, 0.6573], ["C", "2i", 0.1474, 0.9645, 0.8565], ["C", "2i", 0.1698, 0.0908, 0.7457], ["C", "2i", 0.2345, 0.6448, 0.487], ["C", "2i", 0.2419, 0.3729, 0.5638], ["C", "2i", 0.244, 0.8146, 0.8324], ["C", "2i", 0.2962, 0.4948, 0.4786], ["C", "2i", 0.3044, 0.4979, 0.9339], ["C", "2i", 0.3621, 0.2405, 0.0178], ["C", "2i", 0.4181, 0.4849, 0.8345], ["C", "2i", 0.4955, 0.6577, 0.1705], ["C", "2i", 0.4743, 0.2172, 0.9214], ["O", "2i", 0.1417, 0.1104, 0.28], ["O", "2i", 0.2554, 0.0181, 0.4729], ["O", "2i", 0.3841, 0.2128, 0.3312], ["O", "2i", 0.4068, 0.9579, 0.2956], ["N", "2i", 0.0617, 0.5499, 0.6642], ["N", "2i", 0.2803, 0.3785, 0.0255], ["H", "2i", 0.0116, 0.9498, 0.8756], ["H", "2i", 0.0579, 0.7806, 0.5879], ["H", "2i", 0.1227, 0.06, 0.6662], ["H", "2i", 0.1953, 0.9951, 0.9362], ["H", "2i", 0.2142, 0.7925, 0.7449], ["H", "2i", 0.2755, 0.7434, 0.4234], ["H", "2i", 0.2872, 0.2562, 0.5561], ["H", "2i", 0.3042, 0.1102, 0.7284], ["H", "2i", 0.3352, 0.1479, 0.0929], ["H", "2i", 0.3818, 0.8173, 0.8329], ["H", "2i", 0.3863, 0.4703, 0.406], ["H", "2i", 0.4054, 0.6734, 0.2455], ["H", "2i", 0.4378, 0.5842, 0.764], ["H", "2i", 0.4618, 0.8956, 0.0825], ["S", "2i", 0.0491, 0.2662, 0.7746], ["S", "2i", 0.1746, 0.6639, 0.9531], ["Cl", "2i", 0.2982, 0.0742, 0.3464]], "relaxed_in": "r²SCAN+rVV10", "starting_structure": "a measured one from the Crystallography Open Database"}, "ground_state": {"method": "r²SCAN+rVV10", "program": "dft", "energy_above_hull_meV_per_atom": 455, "magnetic_order": "none"}, "notes_on_the_results": {"notes": ["Without the coupling, neither edge is a threefold level that lies clear of the other bands, so no split-off energy is given.", "The remaining notes are on the crystal's structure and ground state.", "Its volume ends 6% smaller than in the measured structure from which it began. The calculation leaves out thermal and zero-point expansion."]}, "run_times": {"this_property": ["r²SCAN single point, 2 runs (74 atoms): 14 s (18 k-points) and 31 s (60 k-points) on 16 vCPUs (AMD EPYC).", "r²SCAN single point with band energies, 3 runs (74 atoms, 18 k-points): from 22 s (bands at 30 k-points) to 45 s (bands at 69 k-points) on 16 vCPUs (AMD EPYC), summing to 1.8 min.", "r²SCAN+SOC single point with band energies (74 atoms, 18 k-points, with a search for the band edges over many further k-points): 49 s on 16 vCPUs (AMD EPYC).", "Together these used 54 vCPU-minutes."]}}